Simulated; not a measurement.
{"what": "Modifying a surface, as before an etch: added Cl, on bare InP(110)", "coverage": "12 Cl atoms in the cell, which is 8.2 per nm², or 2 for each (1×1) cell of the unreconstructed face", "series": "The coverage changes, through 2, 4, 6, 8, 12, 16, 18 and 24 in the cell.", "method": "Plane-wave PAW DFT in our DFT code, with a smooth cutoff centred on 570 eV, a Γ-centred 3×3 mesh, a dipole correction, and Gaussian smearing of 0.02 eV, extrapolated to zero. Slabs and gases were relaxed in r²SCAN+rVV10. RPBE, rev-vdW-DF2 and HSE06 are single points on the r²SCAN+rVV10 structures and lattice, and of those only rev-vdW-DF2 has dispersion. The cell keeps the untreated lattice, so a modified layer can be strained. Energies have no zero-point, thermal or spin–orbit terms, and none is a barrier. Each slab's energy had a search for lower electronic states, spin-polarised ones included (a lighter one in HSE06). Each gas is the lowest of a few shapes, in each functional's own lowest spin, which needn't be the measured ground state.", "starting_surface": "In₃₀P₃₀, over 147.0 Å². The slab was cut from the bulk crystal, with 5 atomic layers and a bare, relaxed back. The lowest 2 are held.", "search": "Basin hopping with short anneals, on the learned potentials PET-MAD-XS and PET-MAD-S (1.6), which have no spin, tried 14,038 structures, with the added atoms on the surface, in its bonds and beneath it. From the lowest, 200 more were tried on another learned potential. The lowest structures on like materials, at a lower coverage (repeated at other sites), at a neighbouring coverage (after a further search) and with other added elements were also tried here, first on a learned potential. The structure shown was missed by this coverage's own search, and found by a further search from a neighbouring coverage's lowest. The surface's own atoms could move, but none was added or lost. A structure didn't count if a molecule had come off, if two like added atoms had bonded, if one lay among the held atoms, or if it stood over 6 Å above the starting top. DFT calculated 24 of them and relaxed 15, with PET-MAD-S choosing the optimiser's steps. The lowest in this cell needn't be the real surface's form, nor one that it can reach.", "known_errors": "This kind's check against measurements passed for structures, and missed for energies and levels. In r²SCAN+rVV10, 25 bond lengths of adatoms on metals, Si and Ge were off by a mean 1.3% (0.03 Å), and the commonest site was right in all 30 layers, though for I on Ni(100) the lowest structure was a rebuilt one, and not the measured overlayer. It overbound H, O, Cl and I on metals by a mean 12% of the bond to the free atom (0.41 eV in 14 cases, against a mark of 8%), and by 28% in the four with a halogen. On those 14, rev-vdW-DF2 erred by 12% and RPBE by 5%. They take the lowest calculated coverage, which can be below the measured one. In r²SCAN+rVV10, eight changes of a work function, ionisation energy or electron affinity were off by a mean 38% (0.51 eV, against a mark of 25%), and 11 of 12 measured signs were right. The largest error was 87% (2.6 eV), for O on diamond, where the search found a rebuilt layer that the real surface needn't have. No binding energy was checked on a semiconductor. Against nine measured enthalpies of reactions among main-group gases, the bare electronic energies were off by a mean 2% (0.16 eV) in r²SCAN+rVV10, 8% in RPBE, 5% in rev-vdW-DF2 and 2% in HSE06. Against four of tungsten's fluorides, which also lack spin–orbit coupling, r²SCAN+rVV10 overbound by a mean 7% (0.9 eV). Removal energies haven't been checked against measurements, and aren't etch rates. They can jump by several eV between coverages, with how well the hole heals. Of about 1,600 whose remaining atoms another calculation also reached, a fifth were over 10% lower with the rest in its lowest known form. RPBE's removal energies can be far below the others'. In one test each on Si, TiN and HfO₂, relaxing the slabs in RPBE at its own volume raised them by 1, 5 and 19% (up to 0.65 eV), which closed under a fifth of that difference. A second search, twice as hard and from another seed, ended over 0.05 eV a cell above or below the first in 3 of 78 plain overlayers, and in 33 of 76 rebuilt layers. Those 33 differed by a median 3% of the mean reaction energy (0.04 eV), and four by over 10%. On the same structures and one k-point, VASP differed from our DFT code by a mean 0.7% in both 173 reaction energies (0.01 eV) and 100 removal energies (0.03 eV). Lower structures can still have been missed. A rebuilt layer's shift of levels depends on the structure that its search ended in, which all the methods share. In 76 such layers a second search moved it by a mean 22% (0.24 eV) in r²SCAN+rVV10, and by up to 2 eV, with a change of sign. It moved 78 plain overlayers' shifts by a mean 4%, and seven of those by 0.05 to 0.5 eV.", "lowest_structure_in_r²SCAN+rVV10": "Back bonds broken in the cell: 8. Added atoms that lie beneath a neighbour: 2. Atoms other than H, N, O, S and halogens that lie over 1.2 Å from the starting places that they best match: 2 In (up to 7.4 Å; 1 lifted by over 1.5 Å, and at most 4.2) and 3 P (up to 6.2 Å). New bonds among the surface's own atoms: 5 P–P.", "reaction_energies_eV (negative is downhill)": [{"reaction": "1/2 Cl₂(g) → Cl(surface)", "mean_from_the_starting_surface": {"r²SCAN+rVV10": -1.84, "RPBE": -1.42, "rev-vdW-DF2": -1.66, "HSE06": -1.61}, "methods_on_its_sign": "they agree", "mean_from_8_to_12_in_the_cell": {"r²SCAN+rVV10": -1.46, "RPBE": -1.03, "rev-vdW-DF2": -1.23, "HSE06": -1.24}}, {"reaction": "Cl(g) → Cl(surface)", "mean_from_the_starting_surface": {"r²SCAN+rVV10": -3.15, "RPBE": -2.71, "rev-vdW-DF2": -3.08, "HSE06": -2.92}, "methods_on_its_sign": "they agree"}, {"reaction": "HCl(g) → Cl(surface) + 1/2 H₂(g)", "mean_from_the_starting_surface": {"r²SCAN+rVV10": -0.88, "RPBE": -0.51, "rev-vdW-DF2": -0.8, "HSE06": -0.63}, "methods_on_its_sign": "they agree"}], "taking_off_an_atom": {"about": "The energy to take one atom of the surface into the gas, alone or with ligands from within 5 Å. PET-MAD-S ranked up to 12 unlike atoms that have enough within that reach, mostly with only their own and the nearest others, and DFT relaxed what the easiest of those left behind. That had no further search, so each value is an upper bound on its reaction's energy in this cell. A lone atom was taken from a modified site. Bonds and moves are net changes, since a like atom can drop into the hole. Only these products were tried.", "from_this_surface": [{"leaves_as": "InCl₂(g)", "its_unpaired_electrons_in_r²SCAN+rVV10": 1, "energy_eV": {"r²SCAN+rVV10": 3.29, "RPBE": 2.37, "rev-vdW-DF2": 2.85, "HSE06": 3.1}, "methods_on_the_sign": "they agree", "bonds_cut": {"In–Cl": 2}, "net_bonds_gained_by_the_rest": {"In–Cl": 1, "In–P": -2}, "its_ligands": "It had 2 of its 2 ligands already.", "atoms_tried": 5, "largest_move_of_the_rest_Å": 1.18, "with_the_rest_in_its_lowest_known_form": {"about": "Another calculation reached a lower structure of the remaining atoms, by taking InCl₂ off the surface with added Cl (12 in the cell), in another structure of that surface. Getting there from this one may take several hops, which weren't calculated.", "energy_eV": {"r²SCAN+rVV10": 2.96, "RPBE": 2.06, "rev-vdW-DF2": 2.61, "HSE06": 2.63}}}, {"leaves_as": "InCl₃(g)", "its_unpaired_electrons_in_r²SCAN+rVV10": 0, "energy_eV": {"r²SCAN+rVV10": 1.21, "RPBE": 0.21, "rev-vdW-DF2": 1.04, "HSE06": 0.59}, "methods_on_the_sign": "they agree", "bonds_cut": {"In–Cl": 2}, "its_ligands": "It had 3 of its 3 ligands already.", "atoms_tried": 5, "largest_move_of_the_rest_Å": 0.97}, {"leaves_as": "PCl₃(g)", "its_unpaired_electrons_in_r²SCAN+rVV10": 0, "energy_eV": {"r²SCAN+rVV10": 2.37, "RPBE": 0.7, "rev-vdW-DF2": 1.66, "HSE06": 1.68}, "methods_on_the_sign": "they agree", "bonds_cut": {"In–P": 1, "P–P": 2, "In–Cl": 2, "P–Cl": 1}, "net_bonds_gained_by_the_rest": {"In–P": -1}, "its_ligands": "It had none of its 3 ligands, and took 3 from other atoms.", "atoms_tried": 5, "largest_move_of_the_rest_Å": 2.35}], "from_the_starting_surface": [{"leaves_as": "In(g)", "its_unpaired_electrons_in_r²SCAN+rVV10": 1, "energy_eV": {"r²SCAN+rVV10": 5.54, "RPBE": 4.17, "rev-vdW-DF2": 4.62, "HSE06": 5.3}, "methods_on_the_sign": "they agree", "bonds_cut": {"In–P": 3}, "net_bonds_gained_by_the_rest": {"P–P": 2, "In–P": -2}, "atoms_tried": 2, "largest_move_of_the_rest_Å": 1.55, "with_the_rest_in_its_lowest_known_form": {"about": "Another calculation reached a lower structure of the remaining atoms, by taking InO off the surface with added O (1 in the cell). Getting there from this one may take several hops, which weren't calculated.", "energy_eV": {"r²SCAN+rVV10": 5.02, "RPBE": 3.9, "rev-vdW-DF2": 4.41, "HSE06": 4.75}}}]}, "the_modified_layer": {"about": "All in r²SCAN+rVV10, as means over each group. For the surface's own atoms, two numbers are the values before and after the modification. Bonds are judged by distance. A back bond joins two of the starting surface's atoms, other than H and terminal groups, and counts as broken once it's 25% longer or another atom has gone into it. ICOHP (more negative for a stronger covalent bond, and not a bond energy) and the bond order ICOBI come from our DFT code's own, still provisional projection, and compare only between bonds of the same elements. Bader's charges are left out where their basins are in doubt. Löwdin's depend on the projection, and show only trends.", "added_atoms": [{"atoms": "6 Cl, bonded to 1 In", "height_over_those_Å": 1.54, "Bader_charge_e": -0.56, "Löwdin_charge_e": -0.28, "Cl–In": {"length_Å": 2.321, "range_Å": [2.3, 2.35], "ICOHP_eV": -5.91, "ICOBI": 0.89}}, {"atoms": "3 Cl, bonded to 2 In", "height_over_those_Å": 0.72, "Bader_charge_e": -0.63, "Löwdin_charge_e": -0.23, "Cl–In": {"length_Å": 2.565, "range_Å": [2.48, 2.71], "ICOHP_eV": -3.58, "ICOBI": 0.51}}, {"atoms": "2 Cl, bonded to 2 In, with at least one of those over 0.6 Å above it", "height_over_those_Å": 0.09, "Bader_charge_e": -0.61, "Löwdin_charge_e": -0.25, "Cl–In": {"length_Å": 2.563, "range_Å": [2.45, 2.72], "ICOHP_eV": -3.38, "ICOBI": 0.48}}, {"atoms": "1 Cl, bonded to 1 P", "height_over_those_Å": 1.98, "Bader_charge_e": -0.54, "Löwdin_charge_e": -0.08, "Cl–P": {"length_Å": 2.022, "ICOHP_eV": -6.99, "ICOBI": 0.92}}], "lowest_and_highest_added_atom_over_the_starting_top_Å": [-0.66, 4.51], "mean_distance_to_the_nearest_like_added_atom_Å": {"Cl": 3.65}, "the_surface's_atoms": [{"atoms": "5 In, bonded to 1 Cl of the added atoms", "rise_Å": 0.12, "Bader_charge_e": [0.91, 1.13], "change_of_Löwdin_charge_e": 0.12, "back_bonds_an_atom": {"before": 3.6, "kept": 3.0, "broken": 0.6}, "kept_back_bonds": {"to": "P", "length_Å": [2.543, 2.558], "ICOHP_eV": [-4.56, -4.4], "ICOBI": [0.815, 0.767]}}, {"atoms": "2 In, bonded to 2 Cl of the added atoms", "rise_Å": 0.73, "Bader_charge_e": [0.87, 1.24], "change_of_Löwdin_charge_e": 0.1, "back_bonds_an_atom": {"before": 3.0, "kept": 2.5, "broken": 0.5}, "kept_back_bonds": {"to": "P", "length_Å": [2.513, 2.611], "ICOHP_eV": [-4.86, -4.05], "ICOBI": [0.9, 0.714]}}, {"atoms": "1 In, bonded to 3 Cl of the added atoms", "rise_Å": 0.47, "Bader_charge_e": [0.87, 1.41], "change_of_Löwdin_charge_e": 0.2, "back_bonds_an_atom": {"before": 3.0, "kept": 2.0, "broken": 1.0}, "kept_back_bonds": {"to": "P", "length_Å": [2.514, 2.73], "ICOHP_eV": [-4.81, -3.38], "ICOBI": [0.883, 0.572]}}, {"atoms": "1 lifted In, bonded to 4 Cl of the added atoms", "rise_Å": 4.24, "Bader_charge_e": [0.87, 1.66], "change_of_Löwdin_charge_e": 0.48, "back_bonds_an_atom": {"before": 3.0, "kept": 0.0, "broken": 3.0}}, {"atoms": "1 P, bonded to 1 Cl of the added atoms", "rise_Å": 0.54, "Bader_charge_e": [-0.82, 0.48], "change_of_Löwdin_charge_e": 0.75, "back_bonds_an_atom": {"before": 3.0, "kept": 1.0, "broken": 2.0, "new": {"P": 2.0}}, "kept_back_bonds": {"to": "In", "length_Å": [2.509, 2.949], "ICOHP_eV": [-5.07, -2.05], "ICOBI": [0.967, 0.338]}}], "broken_back_bonds_in_the_cell": 8}, "levels_eV": {"about": "The edges are the highest filled and lowest empty levels on the mesh, from the vacuum over the top face. The whole slab's are often states of its untreated back, so the upper half's take only levels with a third or more of their weight above about the starting slab's middle, and can jump by 1 eV or more as a level crosses that share. They are a thin slab's, which may be surface states, and aren't the bulk's ionisation energy or electron affinity.", "edges": {"r²SCAN+rVV10": {"before": {"whole_slab": [-5.41, -4.01], "upper_half": [-5.41, -4.01]}, "after": {"whole_slab": [-7.23, -5.67], "upper_half": [-7.29, -5.67]}}, "HSE06": {"before": {"whole_slab": [-5.6, -3.83], "upper_half": [-5.6, -3.83]}, "after": {"whole_slab": [-7.53, -5.58], "upper_half": [-7.62, -5.58]}}}, "rise_of_the_vacuum_level_over_the_held_atoms'_potential": {"r²SCAN+rVV10": 1.75, "RPBE": 1.75, "rev-vdW-DF2": 1.7, "HSE06": 1.86}}, "other_structures": {"others_that_r²SCAN+rVV10_relaxed_to_within_0.01_to_0.2_eV_a_cell": 1, "some_with_other_sites_or_bonds (which needn't be the next lowest)": [{"r²SCAN+rVV10_energy_above_this_one_eV_a_cell": 0.05, "added_atoms": "7 Cl bonded to 1 In; 2 Cl bonded to 2 In; 2 Cl bonded to 2 In, with at least one of those over 0.6 Å above it; 1 Cl bonded to 1 P. Broken bonds of the surface's own: 8. New ones: 5."}, {"r²SCAN+rVV10_energy_above_this_one_eV_a_cell": 0.46, "added_atoms": "9 Cl bonded to 1 In; 3 Cl bonded to 1 P. Broken bonds of the surface's own: 3. New ones: 3."}, {"r²SCAN+rVV10_energy_above_this_one_eV_a_cell": 0.91, "added_atoms": "6 Cl bonded to 2 In; 4 Cl bonded to 1 In; 1 Cl bonded to 1 P; 1 Cl bonded to 2 In, with at least one of those over 0.6 Å above it. Broken bonds of the surface's own: 15. New ones: 9."}]}, "structure": {"about": "Relaxed in r²SCAN+rVV10, in Cartesian Å, and without its 36 deepest atoms.", "cell": [[12.486, 0.0, 0.0], [0.0, 11.772, 0.0], [0.0, 0.0, 28.0]], "added": ["Cl 6.49 10.80 15.28", "Cl 2.71 9.24 15.25", "Cl 3.65 0.93 13.50", "Cl 11.00 3.33 13.30", "Cl 8.24 5.70 12.87", "Cl 4.73 5.75 12.61", "Cl 0.50 10.43 12.43", "Cl 8.88 10.33 12.22", "Cl 4.73 9.83 11.96", "Cl 2.15 7.34 10.34", "Cl 10.45 7.30 10.28", "Cl 6.56 7.24 10.12"], "others": ["In 4.39 10.53 14.36", "P 1.70 3.39 11.65", "P 10.67 3.54 11.32", "P 6.32 1.85 10.94", "In 4.30 0.36 10.93", "In 3.44 5.11 10.79", "P 0.09 4.55 10.70", "In 8.18 0.20 10.70", "In 0.07 0.08 10.63", "In 8.62 5.54 10.60", "P 10.45 1.54 10.45", "P 2.09 1.61 10.38", "P 4.18 10.46 8.68", "In 6.23 2.81 8.61", "P 0.01 10.29 8.57", "P 8.32 10.44 8.57", "P 0.03 4.20 8.49", "P 4.18 4.37 8.47", "P 8.32 4.33 8.42", "In 2.18 8.94 8.40", "In 6.24 8.99 8.39", "In 10.35 8.95 8.38", "In 10.38 2.82 8.24", "In 2.18 2.83 8.18"]}, "run_times": ["r²SCAN+rVV10 relaxation of the starting surface in our DFT code, with other functionals' single points (60 atoms): 1,436 s on 16 vCPUs (AMD EPYC 9755).", "r²SCAN+rVV10 relaxations of a gas in our DFT code, with other functionals' single points, 8 runs (1 to 4 atoms): 29 to 2,684 s each on 8 vCPUs (AMD EPYC, Intel Xeon).", "relaxations with the treatment undone, on the learned potential PET-MAD-S (1.6): 27 s on 16 vCPUs (AMD EPYC 9755).", "r²SCAN+rVV10 relaxations of the surfaces that products leave behind, in our DFT code, with other functionals' single points (59 atoms): 3,367 s on 16 vCPUs (AMD EPYC).", "HSE06 single points in our DFT code, from r²SCAN+rVV10's states (59 atoms): 3,872 s on 32 vCPUs (AMD EPYC 9755).", "basin hopping on the learned potentials PET-MAD-XS and PET-MAD-S (1.6), 4 runs (72 atoms): 896 to 1,742 s each on 16 vCPUs (AMD EPYC).", "random changes to structures, with no calculation: 4 s on 4 vCPUs (AMD EPYC).", "relaxations with a learned potential, and not DFT, 6 runs (72 atoms): 1 to 12 s each on one shared H100.", "r²SCAN+rVV10 relaxations of a coverage's candidates in our DFT code, with other functionals' single points, 3 runs (72 atoms): 1,260 to 5,872 s each on 16 vCPUs (AMD EPYC 9755, Intel Xeon).", "r²SCAN+rVV10 relaxations of the surfaces that products leave behind, in our DFT code, with other functionals' single points (69 atoms): 6,941 s on 32 vCPUs (AMD EPYC 9755).", "HSE06 single points in our DFT code, from r²SCAN+rVV10's states (72 atoms): 139 s on one H100.", "a look for atoms to remove, on the learned potential PET-MAD-S (1.6): 50 s on 32 vCPUs (AMD EPYC 9755)."]}